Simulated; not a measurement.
{"formula": "Ca2Ag3Au", "space_group": "Cm", "property": "surface energy and work function", "of": {"face": "(0 1 0)", "termination": "Ca2Ag3Au, with Ca2Ag3Au at 2.32 Å beneath it as cut"}, "method": {"name": "r²SCAN on a slab", "program": "dft", "known_error": "In our r²SCAN tests, work functions were 0.2 eV too low on average and up to 0.7 (37 faces of 16 crystals), and five elements' mean surface energies within 21% of measurement; compounds' are untested."}, "notes": ["The surface stress is rough: in our test on one face of a metal, it went from 0.8 to 1.9 N/m with the mesh and the thickness.", "The cut breaks 20.4 Ca–Ag (3.21 to 3.35 Å), 6.8 Ca–Au (3.23 to 3.24 Å), 3.4 Ag–Ag (2.73 Å) and 3.4 Ag–Au (2.75 Å) bonds per nm², for the two new faces together.", "The slab is bare and stoichiometric. A learned potential (PET-OMat) chose its cut and starting positions, from which r²SCAN relaxed it. A reconstruction may have been missed, and no other thickness was tried.", "The values leave out spin–orbit coupling."], "structure": {"cell": {"a": 10.769, "b": 4.649, "c": 7.194, "beta": 130.66}, "sites": [["Ca", "2a", 0, 0, 0], ["Ca", "2a", 0.0924, 0, 0.596], ["Ag", "2a", 0.3808, 0, 0.5847], ["Ag", "2a", 0.385, 0, 0.1902], ["Ag", "2a", 0.7072, 0, 0.3999], ["Au", "2a", 0.7056, 0, 0.9933]], "relaxed_in": "r²SCAN", "starting_structure": "a calculated one from the Open Quantum Materials Database", "slab": {"atoms": 30, "thickness_A": 11.6, "surface_cell": {"a": 7.19, "b": 8.17, "gamma": 88.8}}}, "values": {"surface_energy_J_per_m2": 0.88, "work_function_eV": 3.51, "tensile_surface_stress_averaged_over_directions_N_per_m": 0.5, "outer_atoms_move_out_from_slab_middle_A": {"Ca": -0.25, "Ag": 0.06, "Au": -0.11}}, "ground_state": {"method": "r²SCAN", "program": "dft", "energy_above_hull_meV_per_atom": 21, "magnetic_order": "none"}, "run_times": {"this_property": ["The learned potential PET-OMat, first guess at the structure, which DFT may not use (6 atoms): 10 s on 4 vCPUs (AMD EPYC).", "The learned potential PET-OMat, screening and relaxations of candidate slabs, 4 runs (at most 112 atoms): from 29 s (1 face) to 4.2 min (14 faces) on 16 vCPUs (AMD EPYC), summing to 6.1 min.", "r²SCAN relaxation in a fixed cell, 5 runs (cell with vacuum, 4 steps): from 39 s (18 atoms, 64 k-points) to 1.9 min (30 atoms, 30 k-points) on 16 vCPUs (Intel Xeon), summing to 5.3 min.", "r²SCAN single point, 8 runs: from 33 s (6 atoms, 12×12×12 k-mesh) to 2.7 min (30 atoms, 56 k-points, cell with vacuum) on 16 vCPUs (Intel Xeon), summing to 11 min.", "Together these used 6.0 vCPU-hours.", "These runs were for 5 cuts of its faces together."]}}